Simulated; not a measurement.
{"formula": "Cr2VTe6", "space_group": "C2/m", "property": "orbital make-up of the electronic states", "method": {"name": "r²SCAN+rVV10, with Löwdin's projections of the states", "program": "our DFT code", "known_error": "In our tests on 61 crystals, our DFT code and VASP agreed within 0.05 eV on a centre and 1 point on a share nine times in ten, but another choice of orbitals often changes a share by 10 to 60% of itself, and typically moves a centre by 0.1 eV, or by 0.3 for an early metal's d and 0.7 for a metal's p."}, "notes": ["Our DFT code projects the states on free atoms' orbitals, made orthogonal by Löwdin's method, and our own script averages over energy, so counts and shares are approximate.", "A shell's centre is the mean energy of the middle 80% of its filled states, over all its element's atoms, and its marks are the means around their 10% and 90% points. Its count includes its share of the bonds, so a formally empty shell has one too.", "Energies are from the Fermi level, and states are counted down to −17 eV. A shell may have gaps between its marks, so its centre is a mean and needn't be a level. Weight in a distant band can pull a mark far out, and the centre too.", "Densities of states are of both spins, and are converged to about 5%, except beside narrow peaks and in dips. Those at the Fermi level are averaged over about 0.1 eV, so beside a steep edge they take in its tail.", "The rest of the states lies in shells that aren't named, such as most elements' outer s, or in no orbital, as between the atoms. Most metals' empty p shells aren't projected on, so their neighbours' counts and shares take in part of that weight.", "These states are calculated without spin–orbit coupling, which would split Te 5p.", "The remaining notes are on the crystal's structure and ground state.", "r²SCAN+rVV10 can give a metal moments that are too large, or that the real one lacks, and can choose the wrong order."], "caution": "The crystal's structure or ground state is in some doubt; see the notes after the results.", "values": {"filled_shells": {"Cr 3d": {"electrons_per_atom": 5.0, "centre_eV": -1.96, "lower_mark_eV": -4.2, "upper_mark_eV": -0.8}, "V 3d": {"electrons_per_atom": 3.8, "centre_eV": -1.81, "lower_mark_eV": -4.3, "upper_mark_eV": -0.4}, "Te 5s": {"electrons_per_atom": 1.8, "centre_eV": -11.02, "lower_mark_eV": -12.0, "upper_mark_eV": -8.0}, "Te 5p": {"electrons_per_atom": 4.3, "centre_eV": -2.65, "lower_mark_eV": -4.6, "upper_mark_eV": -0.8}}, "states_at_the_fermi_level_per_eV_per_atom": 0.37, "mean_states_per_eV_per_atom_in_ranges_from_the_fermi_level": {"−1.5 to 0 eV": 0.88, "−0.3 to 0 eV": 0.46, "0 to 0.3 eV": 0.56, "0 to 1.5 eV": 0.41}, "shares_at_the_fermi_level_percent": {"Te 5p": 56, "V 3d": 28, "Cr 3d": 12, "Te 5s": 1, "the rest": 3}, "states_at_the_fermi_level_per_eV_per_atom_of_its_element": {"Cr 3d": 0.21, "V 3d": 0.93, "Te 5s": 0.006, "Te 5p": 0.31}}, "structure": {"cell": {"a": 14.13, "b": 3.809, "c": 9.059, "beta": 106.22}, "sites": [["Cr", "4i", 0.3382, 0, 0.6757], ["V", "2a", 0, 0, 0], ["Te", "4i", 0.0233, 0, 0.3055], ["Te", "4i", 0.3025, 0, 0.3651], ["Te", "4i", 0.3596, 0, 0.9801]], "relaxed_in": "r²SCAN+rVV10", "starting_structure": "a calculated one from the Alexandria database"}, "ground_state": {"method": "r²SCAN+rVV10", "program": "our DFT code", "energy_above_hull_meV_per_atom": 50, "magnetic_order": "antiferromagnetic", "kind_of_order_is_decided_in_this_method": false}, "notes_on_the_results": {"notes": ["Within 1.5 eV of the Fermi level the density of states, per eV and atom and averaged over about 0.1 eV, is highest (1.59) at the lower end of that range. Within 1.5 eV of the Fermi level it is lowest (0.20) at +0.85 eV.", "The remaining notes are on the crystal's structure and ground state.", "The magnetic order is undecided, since the lowest states are too close to rank with confidence."]}, "run_times": {"this_property": ["Our DFT code, r²SCAN+rVV10 single point with density of states (18 atoms, 10×10×10 k-mesh, 18×18×18 k-mesh for the density of states, spin-polarised): 9.0 min on 32 vCPUs (AMD EPYC)."]}}